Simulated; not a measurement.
{"formula": "Sc2CoSi2", "space_group": "C2/m", "property": "plasma frequency and Fermi velocity", "method": {"name": "r²SCAN", "program": "The DFT code and BoltzTraP2 26.3.1", "known_error": "In our tests on 28 metals, its plasma frequencies missed the measured ones by 13% in the median and were mostly too high, most of all in the magnets Fe and FeSn, at 1.7 and 2.6 times the measured."}, "notes": ["BoltzTraP2 interpolated the bands from 404 irreducible k-points. The sums over the Fermi surface are at 300 K, without spin–orbit coupling. The plasma frequency is Drude's, unscreened. All electrons are taken to have one mean free path λ, which isn't calculated. Correlations that make electrons heavier are left out.", "These are the figures of the magnetic order that is given, and can change much with that order.", "The remaining notes are on the crystal's structure and ground state.", "r²SCAN puts the magnetic metals Cr, Fe and Co too low in energy beside many of their compounds, so one that has been made can seem unstable, most of all where that element is among its competing phases.", "r²SCAN can give a metal moments that are too large, or that the real one lacks, and can choose the wrong order."], "caution": "The crystal's structure or ground state is in some doubt; see the notes after the results.", "structure": {"cell": {"a": 9.813, "b": 3.959, "c": 9.433, "beta": 118.87}, "sites": [["Sc", "4i", 0.0011, 0, 0.3285], ["Sc", "4i", 0.1853, 0, 0.1038], ["Co", "4i", 0.2733, 0, 0.6259], ["Si", "4i", 0.3541, 0, 0.4321], ["Si", "4i", 0.4908, 0, 0.1255]], "relaxed_in": "r²SCAN", "starting_structure": "a calculated one from the Materials Project"}, "values": {"plasma_frequency_eV": 2.31, "rms_fermi_velocity_1e5_m_per_s": 2.44, "resistivity_times_mean_free_path_1e-16_ohm_m2": 24.8, "lowest_plasma_frequency_eV": 1.74, "highest_plasma_frequency_eV": 2.54, "resistivity_times_mean_free_path_along_best_axis_1e-16_ohm_m2": 19.8, "resistivity_times_mean_free_path_along_worst_axis_1e-16_ohm_m2": 43.8, "spin_polarisation_of_current_percent": 12}, "ground_state": {"method": "r²SCAN", "program": "dft", "energy_above_hull_meV_per_atom": 3, "magnetic_order": "ferrimagnetic", "kind_of_order_is_decided_in_this_method": false}, "notes_on_the_results": {"notes": ["The plasma frequency is 2.54 eV at 2° from a, 2.54 along b and 1.74 at 2° from the normal to the ab plane, with a root mean square of 2.31.", "The resistivity times λ is 19.8 × 10⁻¹⁶ Ω m² along b, 21.1 at 3° from a and 43.8 at 3° from the normal to the ab plane, with a harmonic mean of 24.8.", "The mean plasma frequency is 1.72 eV for the majority spin and 1.53 eV for the minority spin, which add in squares. In these sums the two spins have 0.20 and 0.35 states per eV and atom, with root-mean-square velocities of 3.06 and 2.02 × 10⁵ m/s. With one relaxation time, the current's spin polarisation is 12%, in favour of the majority spin.", "The remaining notes are on the crystal's structure and ground state.", "The magnetic order is undecided, since the lowest states are too close to rank with confidence."]}, "run_times": {"this_property": ["r²SCAN single point with band energies, 3 runs (10 atoms, 800 k-points, spin-polarised): from 54 s (bands at 320 k-points) to 93 s (bands at 404 k-points) on 16 vCPUs, summing to 3.7 min.", "BoltzTraP2, band interpolation and Boltzmann transport, 2 runs (10 atoms): 6 s (13 bands, 134 irreducible k-points) and 7 s (14 bands, 404 irreducible k-points) on 4 vCPUs (AMD EPYC).", "Together these used 60 vCPU-minutes."]}}